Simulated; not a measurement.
{"formula": "MgAlO(PO4)", "space_group": "P2_1/c", "property": "infrared spectrum", "method": {"name": "r²SCAN, from the harmonic vibrations at Γ and the Born charges", "program": "dft", "known_error": "In our tests of r²SCAN on 200 measured infrared and Raman lines of 41 crystals, half of the frequencies were within 1.6% and nine in ten within 7%, soft ones worst, but no intensity was compared with a measurement."}, "notes": ["By symmetry, the optical modes are 24Ag + 24Bg, seen in Raman spectra alone; and 23Au + 22Bu, seen in infrared spectra alone.", "Only a few kinds of bond are examined in naming a mode's motion, so it may also stretch others.", "The lines are at their harmonic, transverse frequencies. Stability away from Γ wasn't calculated. Intensities are areas, averaged over directions and for a mole of the formula as it's written. A relative one has the largest as 100, and is null where symmetry forbids the line. Brackets give the direction of the field that is absorbed. Only the main shares of the kinetic energy are given.", "The remaining notes are on the crystal's structure and ground state.", "The gap in r²SCAN is typically 20 to 30% too narrow, by our tests."], "values": {"infrared_active_lines": 45, "strongest_line_cm-1": 1134, "its_intensity_km_per_mol": 822, "total_intensity_km_per_mol": 5451, "highest_polar_longitudinal_frequency_cm-1": 1246, "lines": [{"frequency_cm-1": 103, "symmetry": "Ag", "relative_intensity": null, "raman_active": true, "kinetic_energy": "O 62%, Al 31%"}, {"frequency_cm-1": 107, "symmetry": "Bu (⊥ b)", "relative_intensity": 0, "raman_active": false, "kinetic_energy": "O 72%"}, {"frequency_cm-1": 110, "symmetry": "Ag", "relative_intensity": null, "raman_active": true, "kinetic_energy": "O 48%, Mg 21%, P 20%"}, {"frequency_cm-1": 129, "symmetry": "Bg", "relative_intensity": null, "raman_active": true, "kinetic_energy": "O 83%"}, {"frequency_cm-1": 138, "symmetry": "Au (∥ b)", "relative_intensity": 0, "raman_active": false, "kinetic_energy": "O 63%, P 24%", "motion": "shifts PO₄ groups"}, {"frequency_cm-1": 144, "symmetry": "Ag", "relative_intensity": null, "raman_active": true, "kinetic_energy": "O 89%", "motion": "turns PO₄ groups"}, {"frequency_cm-1": 150, "symmetry": "Ag", "relative_intensity": null, "raman_active": true, "kinetic_energy": "O 76%"}, {"frequency_cm-1": 151, "symmetry": "Bg", "relative_intensity": null, "raman_active": true, "kinetic_energy": "O 76%"}, {"frequency_cm-1": 154, "symmetry": "Au (∥ b)", "relative_intensity": 0, "raman_active": false, "kinetic_energy": "O 59%, P 22%", "motion": "shifts PO₄ groups"}, {"frequency_cm-1": 164, "symmetry": "Bu (⊥ b)", "relative_intensity": 0, "raman_active": false, "kinetic_energy": "O 86%", "motion": "turns PO₄ groups"}, {"frequency_cm-1": 174, "symmetry": "Bg", "relative_intensity": null, "raman_active": true, "kinetic_energy": "O 57%, P 22%", "motion": "shifts PO₄ groups"}, {"frequency_cm-1": 179, "symmetry": "Ag", "relative_intensity": null, "raman_active": true, "kinetic_energy": "O 73%"}, {"frequency_cm-1": 183, "symmetry": "Au (∥ b)", "relative_intensity": 2, "raman_active": false, "kinetic_energy": "O 70%, Mg 17%"}, {"frequency_cm-1": 185, "symmetry": "Bg", "relative_intensity": null, "raman_active": true, "kinetic_energy": "O 71%"}, {"frequency_cm-1": 192, "symmetry": "Bu (⊥ b)", "relative_intensity": 1, "raman_active": false, "kinetic_energy": "O 66%, Mg 16%"}, {"frequency_cm-1": 193, "symmetry": "Bg", "relative_intensity": null, "raman_active": true, "kinetic_energy": "O 70%, Mg 24%", "motion": "turns PO₄ groups"}, {"frequency_cm-1": 200, "symmetry": "Au (∥ b)", "relative_intensity": 0, "raman_active": false, "kinetic_energy": "O 93%", "motion": "turns PO₄ groups"}, {"frequency_cm-1": 211, "symmetry": "Ag", "relative_intensity": null, "raman_active": true, "kinetic_energy": "O 65%, Mg 16%"}, {"frequency_cm-1": 214, "symmetry": "Bu (⊥ b)", "relative_intensity": 3, "raman_active": false, "kinetic_energy": "O 72%, Al 19%"}, {"frequency_cm-1": 220, "symmetry": "Ag", "relative_intensity": null, "raman_active": true, "kinetic_energy": "O 57%, P 21%, Mg 19%"}, {"frequency_cm-1": 233, "symmetry": "Au (∥ b)", "relative_intensity": 1, "raman_active": false, "kinetic_energy": "O 49%, Mg 47%"}, {"frequency_cm-1": 248, "symmetry": "Bu (⊥ b)", "relative_intensity": 9, "raman_active": false, "kinetic_energy": "O 68%, Mg 19%"}, {"frequency_cm-1": 257, "symmetry": "Bg", "relative_intensity": null, "raman_active": true, "kinetic_energy": "O 52%, P 25%, Al 20%", "motion": "shifts PO₄ groups"}, {"frequency_cm-1": 274, "symmetry": "Au (∥ b)", "relative_intensity": 0, "raman_active": false, "kinetic_energy": "O 51%, Mg 26%, Al 19%"}, {"frequency_cm-1": 279, "symmetry": "Bg", "relative_intensity": null, "raman_active": true, "kinetic_energy": "O 51%, Mg 37%"}, {"frequency_cm-1": 302, "symmetry": "Bu (⊥ b)", "relative_intensity": 2, "raman_active": false, "kinetic_energy": "Mg 55%, O 35%"}, {"frequency_cm-1": 308, "symmetry": "Ag", "relative_intensity": null, "raman_active": true, "kinetic_energy": "O 62%, Mg 19%, Al 18%"}, {"frequency_cm-1": 312, "symmetry": "Au (∥ b)", "relative_intensity": 2, "raman_active": false, "kinetic_energy": "O 66%, Mg 28%"}, {"frequency_cm-1": 315, "symmetry": "Bg", "relative_intensity": null, "raman_active": true, "kinetic_energy": "Mg 55%, O 37%"}, {"frequency_cm-1": 321, "symmetry": "Ag", "relative_intensity": null, "raman_active": true, "kinetic_energy": "Mg 57%, O 23%"}, {"frequency_cm-1": 328, "symmetry": "Au (∥ b)", "relative_intensity": 13, "raman_active": false, "kinetic_energy": "O 51%, Mg 41%"}, {"frequency_cm-1": 330, "symmetry": "Bu (⊥ b)", "relative_intensity": 33, "raman_active": false, "kinetic_energy": "Mg 58%, O 39%"}, {"frequency_cm-1": 338, "symmetry": "Ag", "relative_intensity": null, "raman_active": true, "kinetic_energy": "Mg 57%, O 31%"}, {"frequency_cm-1": 340, "symmetry": "Bu (⊥ b)", "relative_intensity": 3, "raman_active": false, "kinetic_energy": "O 76%, Al 19%"}, {"frequency_cm-1": 344, "symmetry": "Bg", "relative_intensity": null, "raman_active": true, "kinetic_energy": "O 48%, Mg 47%"}, {"frequency_cm-1": 355, "symmetry": "Bg", "relative_intensity": null, "raman_active": true, "kinetic_energy": "Mg 54%, O 36%"}, {"frequency_cm-1": 360, "symmetry": "Au (∥ b)", "relative_intensity": 2, "raman_active": false, "kinetic_energy": "O 51%, Mg 43%"}, {"frequency_cm-1": 377, "symmetry": "Ag", "relative_intensity": null, "raman_active": true, "kinetic_energy": "O 51%, Mg 37%"}, {"frequency_cm-1": 387, "symmetry": "Bu (⊥ b)", "relative_intensity": 23, "raman_active": false, "kinetic_energy": "Mg 49%, O 47%"}, {"frequency_cm-1": 396, "symmetry": "Bg", "relative_intensity": null, "raman_active": true, "kinetic_energy": "O 70%, Al 25%", "motion": "bends PO₄ groups"}, {"frequency_cm-1": 400, "symmetry": "Au (∥ b)", "relative_intensity": 8, "raman_active": false, "kinetic_energy": "O 66%, Al 19%"}, {"frequency_cm-1": 400, "symmetry": "Ag", "relative_intensity": null, "raman_active": true, "kinetic_energy": "O 70%, Al 20%", "motion": "bends PO₄ groups"}, {"frequency_cm-1": 403, "symmetry": "Bu (⊥ b)", "relative_intensity": 7, "raman_active": false, "kinetic_energy": "O 61%, Al 23%"}, {"frequency_cm-1": 441, "symmetry": "Bg", "relative_intensity": null, "raman_active": true, "kinetic_energy": "O 62%, Al 22%"}, {"frequency_cm-1": 441, "symmetry": "Ag", "relative_intensity": null, "raman_active": true, "kinetic_energy": "O 84%", "motion": "bends PO₄ groups"}, {"frequency_cm-1": 443, "symmetry": "Au (∥ b)", "relative_intensity": 3, "raman_active": false, "kinetic_energy": "O 49%, Mg 24%, Al 22%"}, {"frequency_cm-1": 456, "symmetry": "Bu (⊥ b)", "relative_intensity": 5, "raman_active": false, "kinetic_energy": "O 85%", "motion": "bends PO₄ groups"}, {"frequency_cm-1": 470, "symmetry": "Au (∥ b)", "relative_intensity": 9, "raman_active": false, "kinetic_energy": "O 73%", "motion": "bends PO₄ groups"}, {"frequency_cm-1": 478, "symmetry": "Bu (⊥ b)", "relative_intensity": 7, "raman_active": false, "kinetic_energy": "O 66%", "motion": "bends PO₄ groups"}, {"frequency_cm-1": 481, "symmetry": "Bg", "relative_intensity": null, "raman_active": true, "kinetic_energy": "O 62%, Al 27%"}, {"frequency_cm-1": 483, "symmetry": "Au (∥ b)", "relative_intensity": 18, "raman_active": false, "kinetic_energy": "O 60%, Al 35%"}, {"frequency_cm-1": 487, "symmetry": "Bg", "relative_intensity": null, "raman_active": true, "kinetic_energy": "O 68%, Al 20%"}, {"frequency_cm-1": 490, "symmetry": "Ag", "relative_intensity": null, "raman_active": true, "kinetic_energy": "O 56%, Al 24%, Mg 18%"}, {"frequency_cm-1": 500, "symmetry": "Bu (⊥ b)", "relative_intensity": 13, "raman_active": false, "kinetic_energy": "O 52%, Al 18%, P 17%"}, {"frequency_cm-1": 502, "symmetry": "Au (∥ b)", "relative_intensity": 9, "raman_active": false, "kinetic_energy": "O 84%", "motion": "bends PO₄ groups"}, {"frequency_cm-1": 509, "symmetry": "Bg", "relative_intensity": null, "raman_active": true, "kinetic_energy": "O 80%, Al 15%", "motion": "bends PO₄ groups"}, {"frequency_cm-1": 511, "symmetry": "Ag", "relative_intensity": null, "raman_active": true, "kinetic_energy": "O 72%, Al 22%"}, {"frequency_cm-1": 561, "symmetry": "Ag", "relative_intensity": null, "raman_active": true, "kinetic_energy": "O 72%, P 27%", "motion": "bends PO₄ groups"}, {"frequency_cm-1": 565, "symmetry": "Bu (⊥ b)", "relative_intensity": 19, "raman_active": false, "kinetic_energy": "O 69%, P 22%", "motion": "bends PO₄ groups"}, {"frequency_cm-1": 566, "symmetry": "Bg", "relative_intensity": null, "raman_active": true, "kinetic_energy": "O 67%, P 27%", "motion": "bends PO₄ groups"}, {"frequency_cm-1": 573, "symmetry": "Ag", "relative_intensity": null, "raman_active": true, "kinetic_energy": "O 65%, P 25%", "motion": "bends PO₄ groups"}, {"frequency_cm-1": 577, "symmetry": "Au (∥ b)", "relative_intensity": 3, "raman_active": false, "kinetic_energy": "O 66%, P 21%", "motion": "bends PO₄ groups"}, {"frequency_cm-1": 609, "symmetry": "Bg", "relative_intensity": null, "raman_active": true, "kinetic_energy": "O 53%, P 32%", "motion": "bends PO₄ groups"}, {"frequency_cm-1": 615, "symmetry": "Bu (⊥ b)", "relative_intensity": 4, "raman_active": false, "kinetic_energy": "O 59%, Al 28%"}, {"frequency_cm-1": 619, "symmetry": "Au (∥ b)", "relative_intensity": 1, "raman_active": false, "kinetic_energy": "O 38%, Al 36%, P 26%"}, {"frequency_cm-1": 654, "symmetry": "Bu (⊥ b)", "relative_intensity": 26, "raman_active": false, "kinetic_energy": "O 58%, Al 21%, P 18%"}, {"frequency_cm-1": 670, "symmetry": "Au (∥ b)", "relative_intensity": 24, "raman_active": false, "kinetic_energy": "O 46%, Al 37%, P 16%", "motion": "stretches Al–O"}, {"frequency_cm-1": 677, "symmetry": "Bg", "relative_intensity": null, "raman_active": true, "kinetic_energy": "Al 54%, O 42%", "motion": "stretches Al–O"}, {"frequency_cm-1": 680, "symmetry": "Ag", "relative_intensity": null, "raman_active": true, "kinetic_energy": "O 46%, Al 43%", "motion": "stretches Al–O"}, {"frequency_cm-1": 685, "symmetry": "Au (∥ b)", "relative_intensity": 0, "raman_active": false, "kinetic_energy": "O 54%, Al 25%, P 21%"}, {"frequency_cm-1": 739, "symmetry": "Bu (⊥ b)", "relative_intensity": 17, "raman_active": false, "kinetic_energy": "O 40%, Al 38%, P 22%", "motion": "stretches Al–O"}, {"frequency_cm-1": 748, "symmetry": "Bg", "relative_intensity": null, "raman_active": true, "kinetic_energy": "O 45%, P 28%, Al 26%", "motion": "bends PO₄ groups"}, {"frequency_cm-1": 750, "symmetry": "Ag", "relative_intensity": null, "raman_active": true, "kinetic_energy": "O 43%, Al 31%, P 26%", "motion": "bends PO₄ groups"}, {"frequency_cm-1": 831, "symmetry": "Ag", "relative_intensity": null, "raman_active": true, "kinetic_energy": "O 71%, Al 28%", "motion": "stretches Al–O"}, {"frequency_cm-1": 831, "symmetry": "Bu (⊥ b)", "relative_intensity": 52, "raman_active": false, "kinetic_energy": "O 71%, Al 29%", "motion": "stretches Al–O"}, {"frequency_cm-1": 876, "symmetry": "Au (∥ b)", "relative_intensity": 24, "raman_active": false, "kinetic_energy": "O 79%, Al 21%", "motion": "stretches Al–O"}, {"frequency_cm-1": 886, "symmetry": "Bg", "relative_intensity": null, "raman_active": true, "kinetic_energy": "O 81%, Al 18%", "motion": "stretches Al–O"}, {"frequency_cm-1": 1016, "symmetry": "Au (∥ b)", "relative_intensity": 0, "raman_active": false, "kinetic_energy": "O 74%, P 24%", "motion": "stretches P–O"}, {"frequency_cm-1": 1027, "symmetry": "Bu (⊥ b)", "relative_intensity": 38, "raman_active": false, "kinetic_energy": "O 73%, P 24%", "motion": "stretches P–O"}, {"frequency_cm-1": 1037, "symmetry": "Bg", "relative_intensity": null, "raman_active": true, "kinetic_energy": "O 80%, P 16%", "motion": "stretches P–O"}, {"frequency_cm-1": 1038, "symmetry": "Ag", "relative_intensity": null, "raman_active": true, "kinetic_energy": "O 79%, P 18%", "motion": "stretches P–O"}, {"frequency_cm-1": 1050, "symmetry": "Au (∥ b)", "relative_intensity": 39, "raman_active": false, "kinetic_energy": "O 58%, P 42%", "motion": "stretches P–O antisymmetrically"}, {"frequency_cm-1": 1059, "symmetry": "Bu (⊥ b)", "relative_intensity": 59, "raman_active": false, "kinetic_energy": "O 63%, P 36%", "motion": "stretches P–O antisymmetrically"}, {"frequency_cm-1": 1068, "symmetry": "Ag", "relative_intensity": null, "raman_active": true, "kinetic_energy": "O 66%, P 33%", "motion": "stretches P–O antisymmetrically"}, {"frequency_cm-1": 1079, "symmetry": "Bg", "relative_intensity": null, "raman_active": true, "kinetic_energy": "O 64%, P 35%", "motion": "stretches P–O antisymmetrically"}, {"frequency_cm-1": 1109, "symmetry": "Bg", "relative_intensity": null, "raman_active": true, "kinetic_energy": "O 69%, P 30%", "motion": "stretches P–O antisymmetrically"}, {"frequency_cm-1": 1111, "symmetry": "Au (∥ b)", "relative_intensity": 3, "raman_active": false, "kinetic_energy": "O 82%", "motion": "stretches P–O"}, {"frequency_cm-1": 1114, "symmetry": "Ag", "relative_intensity": null, "raman_active": true, "kinetic_energy": "O 69%, P 30%", "motion": "stretches P–O antisymmetrically"}, {"frequency_cm-1": 1134, "symmetry": "Bu (⊥ b)", "relative_intensity": 100, "raman_active": false, "kinetic_energy": "O 76%, P 22%", "motion": "stretches P–O"}, {"frequency_cm-1": 1141, "symmetry": "Bg", "relative_intensity": null, "raman_active": true, "kinetic_energy": "O 75%, P 24%", "motion": "stretches P–O antisymmetrically"}, {"frequency_cm-1": 1147, "symmetry": "Au (∥ b)", "relative_intensity": 64, "raman_active": false, "kinetic_energy": "O 71%, P 29%", "motion": "stretches P–O antisymmetrically"}, {"frequency_cm-1": 1173, "symmetry": "Ag", "relative_intensity": null, "raman_active": true, "kinetic_energy": "O 71%, P 28%", "motion": "stretches P–O antisymmetrically"}, {"frequency_cm-1": 1218, "symmetry": "Bu (⊥ b)", "relative_intensity": 14, "raman_active": false, "kinetic_energy": "O 68%, P 30%", "motion": "stretches P–O antisymmetrically"}]}, "structure": {"cell": {"a": 7.125, "b": 10.326, "c": 5.262, "beta": 90.31}, "sites": [["Mg", "4e", 0.0204, 0.1426, 0.0928], ["Al", "4e", 0.3597, 0.1705, 0.6758], ["P", "4e", 0.2208, 0.5936, 0.913], ["O", "4e", 0.0896, 0.685, 0.0598], ["O", "4e", 0.1164, 0.5397, 0.6797], ["O", "4e", 0.2712, 0.2099, 0.9727], ["O", "4e", 0.2781, 0.0166, 0.5916], ["O", "4e", 0.3957, 0.6672, 0.828]], "relaxed_in": "r²SCAN", "starting_structure": "a calculated one from the Materials Project"}, "ground_state": {"method": "r²SCAN", "program": "dft", "energy_above_hull_meV_per_atom": 2, "magnetic_order": "none"}, "notes_on_the_results": {"notes": ["The Born charges, as means over directions and each element's atoms, are 2.12 for Mg, 2.73 for Al, 3.50 for P and −1.67 for O. A line's dipole needn't follow from the mean Born charges, since their principal values run from −2.84 to −0.97 for O."]}, "run_times": {"this_property": ["r²SCAN DFPT Γ-point phonons, permittivity and Born charges with their ground state (32 atoms, 36 k-points, further k-points of its own for the field's response): 90 s on 16 vCPUs (AMD EPYC)."]}}